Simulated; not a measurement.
{"formula": "Sc3RhAl3Si2", "space_group": "P-62m", "property": "optical response and colour of a metal", "method": {"name": "r²SCAN", "program": "dft", "known_error": "In our tests on 21 metals, its reflectance near 633 nm missed the measured one by 4 percentage points in the median, but by 19 to 28 in copper, TiN and AuAl₂, and in an earlier test by 38 in VN."}, "notes": ["The spectrum is that of independent particles, without local fields or spin–orbit coupling. The free electrons' damping isn't calculated, but taken as 0.1 eV. The transitions between bands are smeared by 0.1 eV, and their lifetimes, which would smooth peaks and dips, are left out.", "A reflectance is a flat surface's at normal incidence, and the colour is that of its mirror reflection in daylight. They and ε are means over polarisations. The film is free-standing and has that mean ε, and the sunlight is AM1.5G. The sphere is far smaller than the wavelength, and a value for a range is a mean over photon energy. The dip is the lowest clear local minimum from 390 to 750 nm, and its place is only rough.", "The lowest plasmon is taken as the first energy at which ε₁ rises through zero with an ε₂ under 2, or under 5 if that zero is sharp. The strongest peak of energy loss can lie far higher. Over 8 eV ε₁ often grazes zero, so the plasmon can be many eV wide, and another zero could have counted. Its energy hasn't been tested against measurement."], "structure": {"cell": {"a": 6.592, "c": 4.057}, "sites": [["Sc", "3f", 0.4189, 0, 0], ["Rh", "1a", 0, 0, 0], ["Al", "3g", 0.7602, 0, 0.5], ["Si", "2d", "1/3", "2/3", 0.5]], "relaxed_in": "r²SCAN", "starting_structure": "a calculated one from the Open Quantum Materials Database"}, "values": {"unscreened_plasma_energy_of_free_electrons_eV": 2.79, "polarisation_of_plasmon_and_onset": "none, as they are those of the mean ε", "lowest_plasmon_eV": 16.43, "interband_onset_eV": null, "reflectance_percent": {"450 nm": 50, "550 nm": 46, "633 nm": 51, "650 nm": 50}, "permittivity_at_633_nm": {"ε1": 10, "ε2": 22}, "dip_in_reflectance": {"wavelength_nm": 530, "reflectance_percent": 45}, "interband_ε2": {"0.5 eV": 20, "0.75 eV": 9.9, "1 eV": 21, "1.25 eV": 23, "1.5 eV": 21, "2 eV": 23, "3 eV": 17, "5 eV": 9.5}, "colour_CIELAB": {"L*": 75, "a*": 4, "b*": -2, "C*": 5}, "sunlight_absorbed_by_an_opaque_piece_percent": 50, "daylight_through_a_10_nm_film_percent": 23, "width_of_hyperbolic_range_eV": 0.0, "absorption_of_a_small_sphere_in_water_um2_per_um3": {"400 to 700 nm": 11, "700 to 1350 nm": 4.0}, "mean_interband_ε2_from_800_to_2500_nm": 18}, "ground_state": {"method": "r²SCAN", "program": "dft", "energy_above_hull_meV_per_atom": 0, "magnetic_order": "none"}, "notes_on_the_results": {"notes": ["The mean ε₁ first rises through zero at 0.62 eV, but with an ε₂ of 14 that is too damped to count as a plasmon. The lowest zero that is sharp, or has little loss, is the plasmon at 16.43 eV.", "Up to 8 eV, the mean ε₂ of the transitions between bands has a local peak of 26 at 1.2 eV. It is already over 1 at 0.3 eV, the lowest energy that is looked at, so no onset is given. A clear window, in which it stays under 1 just above the plasmon, is looked for only where the plasmon lies under 5 eV.", "At 633 nm, depending on the polarisation, it reflects 52% across c and 49% along c, a contrast of 3 points.", "The absorption of a small sphere of it in water has no strong, clear peak between 0.5 and 5 eV, but rises to 54 μm² per μm³ by 5 eV. The sphere's plasmon needs ε₁ near −3.5 and a small ε₂.", "From 3.55 eV to 3.89 eV, ε₁ is negative for one polarisation and positive for another, and that is the widest of several such stretches. But to count as hyperbolic it has to be larger in size than ε₂ in both, and no such range is 0.05 eV wide. Within that stretch it comes nearest at 3.76 eV, where ε is −4.0 + 17i across c and 1.5 + 16i along c."]}, "run_times": {"this_property": ["r²SCAN single point with independent-particle optics (9 atoms, 539 k-points, 66 empty bands): 14 min on 4 vCPUs (AMD EPYC)."]}}